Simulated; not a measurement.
{"formula": "RbYNb6Cl18", "space_group": "R3", "property": "relaxed structure and formation energy", "method": {"name": "r²SCAN+rVV10", "program": "dft"}, "notes": ["A learned potential took the relaxation's first steps, and DFT finished it. No distortion of lower symmetry was looked for, except any that an order of spins or orbitals brings, so the crystal may be unstable against one.", "The hull is built from a list of measured and predicted phases of these elements, in the same method. Most of those were relaxed by a learned potential and then loosely by DFT, which in a few left the potential's cell as it was.", "In our tests the cohesive energies of 22 transition metals missed by 0.4 eV per atom on average, and a compound carries its elements' errors in proportion.", "A label such as Nb1 counts that element's sites, in the structure's order.", "Our list of phases has no other structure of this formula, so none was compared.", "The gap of a halide in r²SCAN+rVV10 is typically 25 to 35% too narrow, by our tests."], "structure": {"cell": {"a": 9.265, "c": 25.445}, "sites": [["Rb", "3a", 0, 0, -0.0012], ["Y", "3a", 0, 0, 0.2749], ["Nb", "9b", 0.0398, 0.1978, 0.823], ["Nb", "9b", 0.1766, 0.7079, 0.3966], ["Cl", "9b", 0.0318, 0.2482, 0.2167], ["Cl", "9b", 0.048, 0.233, 0.6659], ["Cl", "9b", 0.0543, 0.2469, 0.4436], ["Cl", "9b", 0.119, 0.701, 0.0029], ["Cl", "9b", 0.1401, 0.7197, 0.776], ["Cl", "9b", 0.1462, 0.7141, 0.5532]], "relaxed_in": "r²SCAN+rVV10", "before_relaxation": {"source": "a guess, made by putting other elements into another crystal's structure, and relaxing or resizing it with learned potentials", "space_group": "R3", "cell": {"a": 9.388, "c": 25.596}, "sites": [["Rb", "3a", 0, 0, 0], ["Y", "3a", 0, 0, 0.2752], ["Nb", "9b", 0.0415, 0.1963, 0.8228], ["Nb", "9b", 0.1794, 0.7092, 0.3967], ["Cl", "9b", 0.0248, 0.2431, 0.2168], ["Cl", "9b", 0.0493, 0.2312, 0.6663], ["Cl", "9b", 0.0552, 0.2527, 0.4436], ["Cl", "9b", 0.1171, 0.6945, 0.0028], ["Cl", "9b", 0.1344, 0.7196, 0.7761], ["Cl", "9b", 0.15, 0.7157, 0.5528]]}}, "values": {"formation_energy_eV_per_atom": -1.862, "energy_above_hull_meV_per_atom": 0, "cohesive_energy_eV_per_atom": 4.53, "band_gap_eV": 1.19, "gap_is_direct": false, "least_direct_gap_eV": 1.21, "density_g_per_cm3": 3.61, "volume_Å3_per_atom": 24.25, "magnetic_order": "none", "dimensions_of_bonding": 3, "is_polar": true, "nearest_neighbours_Å": {"Nb–Cl": 2.45, "Y–Cl": 2.62, "Rb–Cl": 3.46}, "neighbours": {"Rb": "12 Cl at 3.46 to 3.54 Å [RbCl₁₂ anticuboctahedron]", "Y": "6 Cl (3 at 2.62 and 3 at 2.67 Å) [YCl₆ octahedron]", "Nb1 and Nb2": "5 Cl at 2.45 to 2.67 Å and 4 Nb at 2.90 to 2.91 Å", "Cl1": "1 Y at 2.62 Å and 1 Nb at 2.65 Å", "Cl2, Cl5 and Cl6": "2 Nb at 2.46 Å (72° apart) and 1 Rb at 3.48 to 3.54 Å", "Cl3": "2 Nb at 2.45 Å (73° apart)", "Cl4": "1 Y at 2.67 Å, 1 Nb at 2.67 Å and 1 Rb at 3.46 Å"}, "lowest_mixture_of_other_formulas": [{"formula": "Nb3Cl7", "space_group": "Cmce", "share_of_atoms": 0.494, "formation_energy_eV_per_atom": -1.604, "structure_is_from": "the Materials Project"}, {"formula": "RbNb4Cl11", "space_group": "Pmma", "share_of_atoms": 0.308, "formation_energy_eV_per_atom": -1.736, "structure_is_from": "the Materials Project"}, {"formula": "RbY2Cl7", "space_group": "Pnma", "share_of_atoms": 0.192, "formation_energy_eV_per_atom": -2.672, "structure_is_from": "the Materials Project"}, {"formula": "Nb", "share_of_atoms": 0.005}], "energy_above_that_mixture_meV_per_atom": -21}, "notes_on_the_results": {"notes": ["Through its 6 Cl, Y shares corners with 6 Nb. Through its 5 Cl, each Nb shares corners with 1 Y and 4 Nb (Nb–Cl–Nb 72 to 73°). That count leaves out Rb.", "The formation energy is relative to bcc Rb, hcp Y (ferromagnetic in r²SCAN+rVV10, unlike the real metal; the moments lower that metal by about 40 meV per Y atom), bcc Nb and Cl₂ molecules.", "The relaxed crystal is itself among the listed phases, one built by analogy with a form of KYNb₆Cl₁₈.", "No lower state came from starting with parallel or opposed spins.", "The band gap is indirect, from the zone-boundary point k = (0, 0, 1.5) to a point near k = (0.29, −0.1, 0.67). At their nearest, the two edges' k-points lie 0.29 Å⁻¹ apart. The least direct gap lies at the zone-boundary point k = (0, 0, 1.5). Here k is in the reciprocal axes of the conventional cell."], "on_the_method": {"known_error": "On compounds with a large volume per atom in our tests, it missed measured formation enthalpies by 0.06 eV per atom and volumes by 1.7% on average. Its competing phases and elements may have used any of our builds. Put on one zero, their energies agreed within 0.13 meV per atom in nine of ten, but about one magnetic run in fifty ended in another state."}}, "run_times": {"relaxation_and_ground_state": ["The learned potential PET-MAD, first guess at the structure, which DFT may not use (26 atoms): 16 s on 4 vCPUs (AMD EPYC).", "r²SCAN+rVV10 single point, 3 runs (26 atoms): from 16 s (4×4×4 k-mesh) to 33 s (16 k-points, spin-polarised, light settings) on 16 vCPUs (Intel Xeon), summing to 67 s.", "r²SCAN+rVV10 single point (26 atoms, 16 k-points, light settings): 22 s on 4 vCPUs (Intel Xeon).", "r²SCAN+rVV10 relaxation (26 atoms, 16 k-points, 5 steps): 8 s on 16 vCPUs (Intel Xeon).", "r²SCAN+rVV10 single point with band energies, 2 runs (26 atoms, 16 k-points): 27 s (bands at 39 k-points) and 29 s (bands at 22 k-points) on 16 vCPUs (Intel Xeon).", "Together these used 37 vCPU-minutes."]}}